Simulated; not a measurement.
{"formula": "NaCd(BF4)F2", "space_group": "C2", "property": "band gap", "method": {"name": "HSE06, without phonons or spin–orbit coupling, but for the values that name the coupling", "program": "dft"}, "notes": ["Coordinates of k are in the reciprocal axes of the conventional cell."], "structure": {"cell": {"a": 4.057, "b": 13.779, "c": 4.162, "beta": 91.54}, "sites": [["Na", "2a", 0, 0, 0], ["Cd", "2b", 0, 0.3584, 0.5], ["B", "2b", 0, 0.6639, 0.5], ["F", "2a", 0, 0.4102, 0], ["F", "2b", 0, 0.9225, 0.5], ["F", "4c", 0.1909, 0.6064, 0.7043], ["F", "4c", 0.2032, 0.7251, 0.3158]], "relaxed_in": "r²SCAN", "starting_structure": "a calculated one from the Alexandria database"}, "values": {"band_gap_eV": 6.32, "gap_type": "indirect", "valence_top_at": "zone-boundary point k = (0.5, 0.5, −0.5)", "conduction_bottom_at": "Γ", "least_direct_gap_eV": 7.13, "least_direct_gap_at": "Γ", "band_gap_with_spin_orbit_eV": 6.31}, "ground_state": {"method": "r²SCAN", "program": "dft", "energy_above_hull_meV_per_atom": 66, "band_gap_eV": 4.95, "magnetic_order": "none"}, "notes_on_the_results": {"notes": ["The gap with spin–orbit coupling is HSE06's, less the 0.01 eV that the coupling takes from the gap in r²SCAN on this structure."], "on_the_method": {"known_error": "In our tests on 19 halides to which it gave over 6 eV, HSE06 was 2 eV narrower than the measured gap on average."}}, "run_times": {"this_property": ["HSE06 single point (9 atoms, 48 k-points): 10 s on 16 vCPUs (Intel Xeon).", "r²SCAN+SOC single point with band energies (9 atoms, 72 k-points, with a search for the band edges over many further k-points): 24 s on 16 vCPUs (Intel Xeon).", "Together these used 9.1 vCPU-minutes.", "Of these, the runs added for a study of the band edges with spin–orbit coupling (methods run: r²SCAN+SOC) used 6.4 vCPU-minutes.", "A calculation may also rest on runs that weren't added for it."]}}